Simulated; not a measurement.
{"formula": "EuCO3", "space_group": "Pnma", "property": "lattice thermal conductivity", "of": {"temperature_K": 600}, "method": {"name": "the phonons' Boltzmann equation with three-phonon, four-phonon and isotope scattering but none by spins, and wave-like tunnelling between branches, on forces from r²SCAN", "program": "The DFT code, phono3py 4.13 and FourPhonon 1.3, with our own scripts for the force constants", "known_error": "In our tests near 300 K, some in PBEsol, crystals that were too anharmonic for this method or had imaginary modes came out at 0.3 to 4 times the measured value."}, "notes": ["The crystal is taken as perfectly ordered, and any mixing of its elements on one kind of site, as in a solid solution, would usually lower the conductivity, and greatly if their masses differ widely.", "The forces are those of the ferromagnetic state that was calculated, at 0 K. Heat that the spins carry is left out, and so is their scattering of phonons. That scattering would lower the lattice's part, above all where the spins are disordered. In our test at 300 K, MnF₂, MnO and MnTe, and NiO and Fe₂O₃ with a U, came out at 0.7 to 1.4 times their measured conductivities, but Cr₂O₃ at 3.4 times.", "An element's sites are numbered in the order in which the structure lists them.", "Wavevectors q are in the reciprocal axes of the conventional cell.", "The remaining notes are on the crystal's structure and ground state.", "r²SCAN can make the volume of a compound of divalent Eu 5% too small.", "Going by its formulas, the lowest mixture of competing phases holds more trivalent Eu than the crystal does. r²SCAN binds that ion too weakly, and so puts the crystal too low against that mixture, by up to about 120 meV per atom.", "r²SCAN puts europium's filled 4f states too high, so the real gap may be much wider than r²SCAN's.", "r²SCAN can choose the wrong magnetic order, or give one to a crystal that really has none."], "caution": "Some of these results are doubtful; see the notes after them.", "values": {"conductivity_W_per_m_K": null}, "structure": {"cell": {"a": 5.95, "b": 5.102, "c": 8.443}, "sites": [["Eu", "4c", 0.2448, 0.25, 0.0842], ["C", "4c", 0.0863, 0.25, 0.7426], ["O", "4c", 0.0955, 0.25, 0.5903], ["O", "8d", 0.0872, 0.0314, 0.8192]], "relaxed_in": "r²SCAN", "starting_structure": "a calculated one from the Materials Project"}, "ground_state": {"method": "r²SCAN", "program": "dft", "energy_above_hull_meV_per_atom": 0, "magnetic_order": "ferromagnetic"}, "notes_on_the_results": {"notes": ["The conductivity isn't settled, since the calculation gives its phonons a mean width of 8.1% of their frequencies, which is too wide for the method, whose limit is 8%. That width may be the method's error, since the crystal has stiff bonds, with phonons up to 1540 cm⁻¹, and where such bonds swing, as in a molecular ion, this method can overstate four-phonon scattering. Without four-phonon scattering, whose calculated rates are unsure once they are so high, the mean width would be 3.8%. The fitted force constants give no imaginary phonon.", "The solution itself came to 1.42 W/(m K), as a mean over directions. That and the figures below may be far off, and count as no values. In our tests, crystals that were too anharmonic mostly came out at 0.4 to 0.9 times their measured conductivities, but CuI at 4 times. The force constants were fitted to the forces in 70 randomly displaced supercells, with Born charges found by perturbation theory with PBEsol+U, on the crystal as relaxed in that, with a U of 8.8 eV on Eu.", "By direction, the solution came to 1.27 W/(m K) along a, 1.52 along b and 1.48 along c.", "The heat capacity is 2.71 MJ/(m³ K). In displacements as large as classical thermal motion's, the cubic forces are 20% of the harmonic ones. The strongest bonds set that figure, which says little of a loosely held atom. Over all the modes, most of which carry little heat, the phonons' widths are on average 8.1% of their frequencies, and would be 3.8% without four-phonon scattering. Four-phonon collisions make 18% of the scattering of those that carry the heat.", "Half of the heat is carried by phonons below 48 cm⁻¹, and nine tenths below 159, in a spectrum that reaches 1540 and whose widest gap runs from 268 to 684. Half is carried by free paths of over 8.0 nm, in modes that hold 0.76% of the heat capacity. Half is carried by phonons that are faster than 2.3 km/s, and half by those that live longer than 3.2 ps. These medians follow whichever modes still carry the heat, so more scattering can raise them.", "By frequency, 51% of the heat is carried below 50 cm⁻¹, and from there, in steps of 25 cm⁻¹, the shares are 22, 10, 6, 0, 1, 2 and 2%, with 4% above 225. By branch, counted from the lowest at each wavevector, the first 6 carry 19, 21, 27, 4, 4 and 3%, and the other 54 together 21%.", "These are the 8 modes with the largest shares of the heat on this mesh of 315 wavevectors, each with its number of equivalent wavevectors, its frequency, speed and lifetime, and their joint share: branch 3 at q = (1/7, 0, 0), ×2, 29 cm⁻¹, 3.6 km/s, 22 ps, 5.2%; branch 3 at q = (0, 0, 1/5), ×2, 36 cm⁻¹, 4.5 km/s, 13 ps, 4.6%; branch 3 at q = (0, 1/9, 0), ×2, 38 cm⁻¹, 5.1 km/s, 8.7 ps, 3.5%; branch 3 at q = (0, 1/9, 1/5), ×4, 52 cm⁻¹, 4.7 km/s, 4.2 ps, 2.7%; branch 3 at q = (1/7, 1/9, 1/5), ×8, 58 cm⁻¹, 4.1 km/s, 2.8 ps, 2.4%; branch 3 at q = (1/7, 1/9, 0), ×4, 46 cm⁻¹, 4.3 km/s, 4.2 ps, 2.3%; branch 2 at q = (1/7, 1/9, 0), ×4, 27 cm⁻¹, 2.3 km/s, 14 ps, 2.2%; branch 2 at q = (0, 1/9, 1/5), ×4, 27 cm⁻¹, 2.4 km/s, 13 ps, 2.2%. The modes nearest Γ also stand for the longer waves that the mesh misses, so their shares, and those of the lowest frequencies, depend on the mesh. The four-phonon rates are sampled at random, so the lifetime and share of a mode that is scattered mostly that way can be far off.", "It would be 31% higher without four-phonon scattering, 2% higher with one isotope of each element, and the same by relaxation times, which treat every collision as resisting the flow. Tunnelling between modes gives 22% of it, or 0.31 W/(m K), which is left out of the shares of the heat above. Our own correction for the longest sound waves, which phono3py's mesh samples poorly, gives 13% of the conductivity. In grains of 100 nm, whose walls scatter every phonon, it is 1.25 W/(m K), or 88% as much. That includes 0.31 W/(m K) of tunnelling, which was calculated again with the walls' scattering added to the modes' widths. Of the heat in those grains, tunnelling aside, half is carried below 55 cm⁻¹ and nine tenths below 186, and the lowest three branches carry 63%. With tunnelling, the conductivity within such a grain is 1.08 W/(m K) along a, 1.36 along b and 1.30 along c. Tunnelling isn't calculated again for the mean values without four-phonon scattering and with one isotope of each element, but is held at 0.31 W/(m K).", "By the fitted force constants, the lowest optical mode at Γ is 74 cm⁻¹, with 82% of its kinetic energy on Eu and 14% on O; and the lowest mode of the waves that double the cell, at q = (0, 0, 1/2), is 46 cm⁻¹, moving the atoms mostly along a, with 78% of its kinetic energy on Eu and 19% on O (11% on O2). A mode can be low because its atoms are heavy, so these shares needn't show which atom is held most loosely.", "At 600 K its phonons are strongly damped. Heat then also shifts their frequencies, which is left out, and can change the value by a third or more. The widths and the four-phonon share may be too high, and the conductivity too low, since the crystal has stiff bonds, with phonons up to 1540 cm⁻¹, and where such bonds swing, as in a molecular ion, this method can overstate four-phonon scattering.", "A separate calculation of its harmonic spectrum, by frozen waves, found no imaginary mode at its own wavevectors.", "The remaining notes are on the crystal's structure and ground state.", "Learned potentials relaxed some other structures of this formula and put them higher, and DFT didn't calculate them, so one may still be lower."]}, "run_times": {"this_property": ["Drawing of randomly displaced supercells: 2 s on 4 vCPUs (Intel Xeon).", "r²SCAN single point, 74 runs (spin-polarised): from 58 s (80 atoms, 24 k-points) to 5.3 min (100 atoms, 48 k-points) on 16 vCPUs, summing to 2.5 h.", "PBEsol+U single point, 2 runs (20 atoms, spin-polarised): 14 s (36 k-points) and 27 s (160 k-points) on 4 vCPUs (AMD EPYC).", "PBEsol+U relaxation (20 atoms, 36 k-points, spin-polarised, 6 steps): 13 s on 16 vCPUs (AMD EPYC).", "PBEsol+U single point with band energies, 2 runs (20 atoms, 160 k-points, spin-polarised): 18 s (bands at 16 k-points) and 26 s (bands at 71 k-points) on 16 vCPUs (AMD EPYC).", "PBEsol+U DFPT permittivity and Born charges with their ground state (20 atoms, 36 k-points, further k-points of its own for the field's response, spin-polarised): 21 s on 16 vCPUs (AMD EPYC).", "phono3py and FourPhonon, phonon Boltzmann transport with three-phonon scattering and randomly sampled four-phonon processes, after a fit of force constants to given forces (20 atoms, 315 three-phonon q-points): 4.7 min on 16 vCPUs (AMD EPYC).", "Together these used 42 vCPU-hours."]}}